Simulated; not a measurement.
{"formula": "Rh2PtIn3", "space_group": "P-3m1", "property": "electric field gradients and quadrupole couplings", "method": {"name": "r²SCAN", "program": "dft", "known_error": "These runs use's own PAW data, which differ from the ground state's."}, "notes": ["The gradients are for atoms at rest. Vzz is the tensor's principal value of largest size. A coupling is the size of eQVzz/h, for the isotope's tabulated quadrupole moment Q (Stone, IAEA, INDC(NDS)-0833, 2021). A site's number counts its element's sites in the structure's order.", "Spin–orbit coupling is left out, which can move the gradients at and beside Pt and In. In our tests it moved some heavy elements' by next to nothing, and Bi's in Bi₂Se₃ by over half.", "We haven't compared a gradient at Pt with measurement, so the known error doesn't cover it."], "caution": "Some of these results are doubtful; see the notes after them.", "values": {"sites": {"Rh1": {"Vzz_1e21_V_per_m2": -1.07, "asymmetry": 0.0}, "Rh2": {"Vzz_1e21_V_per_m2": null}, "Rh3": {"Vzz_1e21_V_per_m2": null}, "Pt": {"Vzz_1e21_V_per_m2": 0.99, "asymmetry": 0.0, "Vzz_axis": "along c (towards a neighbouring In)"}, "In1": {"Vzz_1e21_V_per_m2": -0.54, "asymmetry": 0.0, "isotope": "115In", "quadrupole_coupling_size_MHz": 10.0, "highest_NQR_line_MHz": 1.67}, "In2": {"Vzz_1e21_V_per_m2": 0.81, "asymmetry": 0.0, "isotope": "115In", "quadrupole_coupling_size_MHz": 15.1, "highest_NQR_line_MHz": 2.52}, "In3": {"Vzz_1e21_V_per_m2": 0.59, "asymmetry": 0.0, "isotope": "115In", "quadrupole_coupling_size_MHz": 11.1, "highest_NQR_line_MHz": 1.85}}}, "structure": {"cell": {"a": 4.565, "c": 11.218}, "sites": [["Rh", "1a", 0, 0, 0], ["Rh", "1b", 0, 0, 0.5], ["Rh", "2d", "1/3", "2/3", 0.1642], ["Pt", "2d", "1/3", "2/3", 0.6684], ["In", "2c", 0, 0, 0.2474], ["In", "2d", "1/3", "2/3", 0.4168], ["In", "2d", "1/3", "2/3", 0.919]], "relaxed_in": "r²SCAN", "starting_structure": "a calculated one from the Alexandria database"}, "ground_state": {"method": "r²SCAN", "program": "dft", "energy_above_hull_meV_per_atom": 71, "magnetic_order": "none"}, "notes_on_the_results": {"notes": ["In 10²¹ V/m², Vzz comes out as −0.07 (asymmetry 0.00) at Rh2 and +0.03 (asymmetry 0.00) at Rh3. That isn't given as a value, since it changes much with the k-points.", "At Pt, a coarser mesh of k-points changes the gradient by 21%.", "By Löwdin's projections in the DFT code, Pt's d orbitals hold 9.14 electrons, and dxy + dx²−y² − (dxz + dyz)/2 − dz² is 0.00, with z along the axis of Vzz. These counts move charge from anions to cations, so they compare only between sites with like neighbours, and to about 0.03 electron. A positive imbalance makes Vzz more positive, but uneven p orbitals, which aren't counted, often outweigh it.", "The gradient at Pt is what is left of large parts that cancel.", "At Rh1, In1, In2 and In3, a coarser mesh of k-points may change the gradient by up to a quarter, or by 0.04 × 10²¹ V/m² where it is small."]}, "run_times": {"this_property": ["r²SCAN single point with electric field gradients (12 atoms, 1,125 k-points): 1.7 min on 4 vCPUs (Intel Xeon).", "r²SCAN single point with electric field gradients on a coarser k-mesh as a check (12 atoms, 605 k-points): 58 s on 4 vCPUs (Intel Xeon).", "r²SCAN single point (12 atoms, 605 k-points): 47 s on 4 vCPUs (Intel Xeon).", "Together these used 14 vCPU-minutes."]}}